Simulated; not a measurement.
{"title": "A matched pair for the selective deposition of Mo: Mo(C₆H₆)₂, with SiMe₃(NMe₂) as the inhibitor, on TiN(100) and on SiO₂", "precursor": "Mo(C₆H₆)₂ [bis(benzene)molybdenum]", "inhibitor": "SiMe₃(NMe₂) [(dimethylamino)trimethylsilane]", "co-reactant": "H₂ [hydrogen]", "series": ["Selective deposition: each precursor, after SiMe₃(NMe₂) [(dimethylamino)trimethylsilane], on two surfaces. The first is bare TiN(100), and the second is amorphous SiO₂ with 4.1 OH per nm²", "Selective deposition: Mo(C₆H₆)₂ [bis(benzene)molybdenum], after each inhibitor, on two surfaces. The first is bare TiN(100), and the second is amorphous SiO₂ with 4.1 OH per nm²"], "method": "Plane-wave PAW DFT, on periodic slabs. Learned potentials quenched any glass and proposed the poses and paths, and r²SCAN+rVV10 refined the lowest, so it gives the structures, bond lengths and charges. The other functionals' energies are single points on those structures, with hybrids only where the slab has a gap. A lower pose or path may exist, and only a few sorts of first reaction were searched. On a layer those were up to three sorts at what is left of the surface, and one attack on the inhibitor.", "known_errors": "Such calculations failed our test of whether they predict a measured selectivity. A kinetic rule, which we fixed beforehand, turned their energies into a call of growth on one surface, on the other, or with no selectivity. It was right for 22 of 50 published cases (44%), where always saying “no selectivity” is right for 25. Of the 25 selective cases it got 6 and had 3 backwards, and it called 9 of the other 25 selective. Where all the functionals agreed it was right for 19 of 38. On 24 further cases it got 11, as does that same guess. This tests the slabs, the energies and that rule together, and says nothing of any one energy's accuracy. The simpler comparisons of rates that are given here weren't tested themselves, and neither they nor the methods' agreement should be read as a forecast of whether or where a film grows. Each surface is one small, ideal patch, which is taken to stay as it is. A rate is that of the most reactive site that was found, however scarce, so a face with few such sites can seem as reactive as one with many. Steps, grain boundaries, dirt, later reactions, the precursor's decomposition in the gas and the growth of nuclei are left out, so a ratio of first steps' rates isn't a film's selectivity. This method's transition states missed our check against measurements: r²SCAN+rVV10 put 18 of 19, mostly of small molecules on silicon and metals, lower against the gas than experiments do, and was off by 0.38 eV on average (76% of their mean size, or 3.7 decades in a rate at 250 °C), and rev-vdW-DF2 by 0.30 eV (59%). A second check judged r²SCAN+rVV10's mean errors by pass marks that we fixed beforehand. Its measurements are mostly of small molecules, and its desorptions mostly of weakly bound ones, near 200 K. The 55 free-energy barriers to desorption from metals were 22% off, mostly too high, which passes, but is no better than guessing one value for all (rev-vdW-DF2 was 30% off, mostly too low, and misses). Without Au and Ag r²SCAN+rVV10's error is 32%, which would miss. The 31 on bare oxides and graphite were 18% off, which passes (rev-vdW-DF2 was 29% off, and misses). The 20 prefactors of desorption were 1.5 decades off, mostly too high, which only just passes, but is no better than guessing one value for all. The 16 free-energy barriers to a first reaction on metals were 26% off, mostly too low, which misses (rev-vdW-DF2 was 26% off, mostly too low, and misses). The 14 free-energy barriers to a layer's decomposition on metals were 51% off, mostly too high, which misses, and is no better than guessing one value for all (rev-vdW-DF2 was 50% off, and misses). The worst was four times too high, in a perfect layer that left its fragments no free site, and 3 more layers gave no value. The 10 chances that a precursor reacts at a collision were 4.2 decades off, too high in 8, which misses, and is no better than guessing one value for all (rev-vdW-DF2 was 4.0 decades off, too high in 8, and misses). About half of those references are our estimates from the dose that saturates a face, whereas the calculation is for its best site. The 12 chances that H₂ or CH₄ reacts at a collision with a metal were 1.6 decades off, too high in 12, which passes (rev-vdW-DF2 was 1.0 decades off, too high in 10, and passes). The 43 full layers' densities were 27% off, which misses. On metals the outcome was right for 42 of 43 molecules that react on heating, and 18 of 27 that leave whole, which misses. Another 5 of its slowest cases hadn't ended. No rate was checked for a precursor of Mo, Ru or Hf, on a native oxide, or for any precursor on a layer. The SiO₂ slab isn't in its lowest form. The values here count from the slab as it was prepared, unless they say otherwise.", "definitions": "Energies are electronic ones, in eV, with no zero-point term. A binding energy, a top and a reaction energy count from the surface and the molecule apart, and are negative where they lie lower. A reaction's top is its highest saddle, or what stands in for one, and its products may lie higher still. Its barrier is that top above the whole molecule's bound state, as it's given. No barrier was searched between that state and the gas or a path's start, so the desorption barrier is taken as the binding's size. A reaction's values are those of the site where its path was followed, and its product may lie lower at another. A table of the fastest reaction's rates takes each method's own fastest at each temperature. But on a layer each reaction's way in from the gas was followed too, and gives the top where it's the harder step. A layer's loss counts from the intact layer, with any co-reactant apart. It's that of one of the better-held molecules, so a weaker one may go sooner, and the last ones later. A method that has no value for it is given r²SCAN+rVV10's in the fates. Those and the uptakes are a freshly dosed layer's, before any co-reactant. A star marks what is bound to the surface, and ·H a molecule or ligand that has taken up a hydrogen.", "rates": {"about": "Rates are by transition-state theory, from each named method's energies on r²SCAN+rVV10's structures, with a value for each temperature. The spread is the range of the methods' logarithms. rev-vdW-DF2 and optB88-vdW are close kin, so their agreement shows little. Gases are ideal, with their translation, rigid rotation, symmetry number and spin. Calculated vibrations are r²SCAN+rVV10's harmonic ones, of the whole molecule and of the surface's light atoms that it engages. A small imaginary one counts as real, and any under 50 cm⁻¹ is raised to that. Estimated vibrations come from a rule of ours, which turns a gas's rigid motions into soft vibrations and is fitted to calculated ones, so their prefactors are only typical ones. On 919 calculated states, most of them outside that fit, it misses the free energy's thermal part by 12% on average (about 13-fold in a rate at 280 °C), and by far more with bulky ligands, so it's shifted to match a like calculated state where there is one. For a bulky precursor that is bonded or reacting on an insulator's layer, that shift instead comes from fits of ours to how tightly its structure is held, made on about 4,000 calculated states. With each face left out in turn, they miss those states' thermal part by 5% on average (about threefold in a rate at 250 °C). They're less sure in the most crowded states, and at a top that is no saddle. Every site is taken to cover 0.2 nm², to match the calculated one, to ignore its neighbours and to trap each molecule that strikes it while it's empty. Desorption follows from that by detailed balance. “At once” marks a constant over kT/h, about 10¹³ s⁻¹, where this theory fails and no spread is given. A reaction's rate is how fast an unreacted site is converted for good, if that were its only reaction. A product can fall back until its by-product leaves, or until a further step uses it up, which is assumed to take a second. Only the time that a site spends unreacted is counted, so a rate can exceed that step's. A layer's group that leaves as a molecule counts as lost only once it's in the gas. An H atom that splits off an arriving molecule on a metal is assumed not to return. The rate includes the wait for a molecule, so it can't exceed the collisions, and methods that all reach that limit may still differ on the barrier. Tunnelling, other conformers and a weakly bound molecule's free gliding are left out, so the spread isn't the whole error. These are single steps on an ideal face, and not rates of growth.", "celsius": [150, 250, 350], "pressures_Pa": {"precursor": 10, "inhibitor": 100, "co-reactant": 100}}, "surfaces": {"TiN(100)": {"is": "bare TiN(100)", "work_function_eV": {"r²SCAN+rVV10": 2.79}}, "SiO₂": {"is": "amorphous SiO₂ with 4.1 OH per nm²", "note": "This is one patch of 1.5 nm² of one glass, whose sites differ from each other and from other patches'. It has strained small rings, and hollows about 5 Å deep.", "slab's_band_edges_from_the_vacuum_eV": {"r²SCAN+rVV10": {"highest_filled": -8.15, "lowest_empty": -1.93}, "HSE06-D3(BJ)": {"highest_filled": -9.09, "lowest_empty": -1.75}}}}, "precursor_on_the_clean_surfaces": {"TiN(100)": {"cell": "1.16 nm², 104 atoms before the gas, 3×3 k-points and 510 eV", "whole_molecule": {"held_by": "no bond or hydrogen bond, going by distances", "shortest_distances_Å": {"its C to the face's Ti": 3.1}, "bader_charge_of_the_bound_molecule_e": -0.06, "binding_energy_eV": {"r²SCAN+rVV10": -0.91, "rev-vdW-DF2": -0.72, "optB88-vdW": -0.88, "spread": "0.19 eV (21%)"}, "vibrations": "calculated", "desorption": {"log10_prefactor_per_second_at_250_C": 16.1, "log10_rate_constant_per_second": {"r²SCAN+rVV10": [6.4, 8.3, 9.5], "rev-vdW-DF2": [8.7, 10.1, 11.0], "optB88-vdW": [6.7, 8.5, 9.7], "spread": [2.3, 1.8, 1.5]}}}, "fastest_reaction_by_r²SCAN+rVV10_at_250_C": {"equation": "Mo(C₆H₆)₂ → C₁₂H₁₁Mo* + H*, by C–H scission, on the face's metal atoms", "doubts": ["Some of these results are doubtful; see the notes after them."], "sort": "scission of one of its C–H bonds on the face's metal atoms", "lengths_at_its_top_Å": {"C–H, parting": 1.66}, "bader_charge_of_the_gas's_atoms_at_its_end_e": -0.66, "barrier_eV": {"r²SCAN+rVV10": 1.23, "rev-vdW-DF2": 1.19, "optB88-vdW": 1.19, "spread": "0.04 eV (3%)"}, "top_eV": {"r²SCAN+rVV10": 0.32, "rev-vdW-DF2": 0.48, "optB88-vdW": 0.31, "spread": "0.17 eV (53%)"}, "reaction_energy_eV": {"r²SCAN+rVV10": -2.59, "rev-vdW-DF2": -2.24, "optB88-vdW": -2.53, "spread": "0.35 eV (14%)"}, "vibrations": "calculated", "log10_prefactor_per_second_at_250_C": 12.4, "notes_on_the_results": {"doubts": ["Its reaction energy is that of a lower form of the product, to which no way was calculated."]}}, "log10_rate_of_the_fastest_reaction_per_site_per_second": {"r²SCAN+rVV10": [-3.0, -2.4, -1.9], "rev-vdW-DF2": [-4.8, -3.8, -3.2], "optB88-vdW": [-2.8, -2.3, -1.8], "spread": [2.0, 1.5, 1.4]}, "other_reactions": [{"equation": "Mo(C₆H₆)₂ → C₁₂H₁₁Mo* + H*, by C–H scission, with the H going to the face's N", "r²SCAN+rVV10": {"top_eV": 0.25, "reaction_energy_eV": -0.06}, "notes_on_the_results": {"doubts": ["At 250 °C its product mostly falls back."]}}]}, "SiO₂": {"cell": "1.45 nm², 101 atoms before the gas, 1×1 k-points and 540 eV", "whole_molecule": {"held_by": "no bond or hydrogen bond, going by distances", "shortest_distances_Å": {"its Mo to the face's H": 2.81}, "bader_charge_of_the_bound_molecule_e": 0.11, "binding_energy_eV": {"r²SCAN+rVV10": -1.07, "rev-vdW-DF2": -0.94, "optB88-vdW": -1.21, "HSE06-D3(BJ)": -1.13, "ωB97M-V": -1.14, "spread": "0.27 eV (25%)"}, "vibrations": "calculated", "desorption": {"log10_prefactor_per_second_at_250_C": 16.7, "log10_rate_constant_per_second": {"r²SCAN+rVV10": [5.6, 7.7, 9.2], "rev-vdW-DF2": [7.2, 9.0, 10.2], "optB88-vdW": [4.0, 6.5, 8.1], "HSE06-D3(BJ)": [4.9, 7.2, 8.7], "ωB97M-V": [4.8, 7.1, 8.6], "spread": [3.2, 2.5, 2.1]}}}, "fastest_reaction_by_r²SCAN+rVV10_at_250_C": {"equation": "O–H* + Mo(C₆H₆)₂ → O–Mo(C₆H₆)(C₆H₆·H)*", "doubts": ["Some of these results are doubtful; see the notes after them."], "sort": "addition of the face's O–H to its C₆H₆ ligand and its Mo", "lengths_at_its_top_Å": {"O–H, parting": 3.29, "H–C, forming": 2.34, "Mo–O, forming": 2.79}, "bader_charge_of_the_gas's_atoms_at_its_end_e": 0.84, "barrier_eV": {"r²SCAN+rVV10": 1.08, "rev-vdW-DF2": 0.95, "optB88-vdW": 0.79, "HSE06-D3(BJ)": 1.28, "ωB97M-V": 1.22, "spread": "0.49 eV (45%)"}, "top_eV": {"r²SCAN+rVV10": 0.0, "rev-vdW-DF2": 0.01, "optB88-vdW": -0.42, "HSE06-D3(BJ)": 0.15, "ωB97M-V": 0.07, "spread": "0.57 eV"}, "reaction_energy_eV": {"r²SCAN+rVV10": -1.01, "rev-vdW-DF2": -0.96, "optB88-vdW": -1.34, "HSE06-D3(BJ)": -0.91, "ωB97M-V": -0.94, "spread": "0.43 eV (43%)"}, "vibrations": "calculated", "log10_prefactor_per_second_at_250_C": 12.3, "notes_on_the_results": {"doubts": ["By r²SCAN+rVV10 at 250 °C its product mostly falls back, so its rate rests on the assumed further step, and would be higher if that is quicker.", "Another proposed path, which might be lower, came to nothing in DFT.", "Its reaction energy is that of a lower form of the product, to which no way was calculated."]}}, "log10_rate_of_the_fastest_reaction_per_site_per_second": {"r²SCAN+rVV10": [-3.1, -5.2, -6.6], "rev-vdW-DF2": [-3.7, -5.7, -7.0], "optB88-vdW": [0.4, -2.0, -4.0], "HSE06-D3(BJ)": [-4.4, -6.2, -7.5], "ωB97M-V": [-4.0, -5.9, -7.2], "spread": [4.8, 4.2, 3.5]}, "other_reactions": [{"equation": "Mo(C₆H₆)₂ → Mo(C₆H₆)* + C₆H₆", "no_result": "DFT followed it, but its top, its product or its rate was unsound, so its values are left out. As calculated it wasn't clearly faster than those that are given, though it might be."}]}}, "inhibitor_on_the_clean_surfaces": {"TiN(100)": {"cell": "1.16 nm², 104 atoms before the gas, 3×3 k-points and 510 eV", "whole_molecule": {"held_by": "1 bond between its N and the face's Ti", "shortest_distances_Å": {"its N to the face's Ti": 2.53}, "its_most_stretched_bond": "Si–N, by 3%", "bader_charge_of_the_bound_molecule_e": -0.07, "binding_energy_eV": {"r²SCAN+rVV10": -1.21, "rev-vdW-DF2": -0.98, "optB88-vdW": -1.16, "spread": "0.23 eV (19%)"}, "vibrations": "calculated", "desorption": {"log10_prefactor_per_second_at_250_C": 19.3, "log10_rate_constant_per_second": {"r²SCAN+rVV10": [6.1, 8.7, 10.4], "rev-vdW-DF2": [8.9, 10.9, 12.2], "optB88-vdW": [6.8, 9.2, 10.8], "spread": [2.8, 2.2, 1.8]}}}, "fastest_reaction_by_r²SCAN+rVV10_at_250_C": {"equation": "SiMe₃(NMe₂) → C₅H₁₄NSi* + H*, by C–H scission, on the face's metal atoms", "doubts": ["Some of these results are doubtful; see the notes after them."], "sort": "scission of one of its C–H bonds on the face's metal atoms", "lengths_at_its_top_Å": {"C–H, parting": 1.67}, "bader_charge_of_the_gas's_atoms_at_its_end_e": -1.1, "barrier_eV": {"r²SCAN+rVV10": 1.55, "rev-vdW-DF2": 1.55, "optB88-vdW": 1.56, "spread": "0.01 eV (1%)"}, "top_eV": {"r²SCAN+rVV10": 0.33, "rev-vdW-DF2": 0.57, "optB88-vdW": 0.41, "spread": "0.24 eV (73%)"}, "vibrations": "calculated", "log10_prefactor_per_second_at_250_C": 12.3, "notes_on_the_results": {"doubts": ["By r²SCAN+rVV10 at 250 °C its H could return within a second, so its rate holds only if that H is carried off."]}}, "log10_rate_of_the_fastest_reaction_per_site_per_second": {"r²SCAN+rVV10": [-4.5, -4.0], "rev-vdW-DF2": [-7.8, -6.7, -5.9], "optB88-vdW": [-5.9, -4.6]}, "other_reactions": [{"equation": "SiMe₃(NMe₂) → C₅H₁₄NSi* + H*, by C–H scission, with the H going to the face's N", "r²SCAN+rVV10": {"top_eV": -0.11}, "notes_on_the_results": {"doubts": ["At 250 °C its product mostly falls back."]}}, {"equation": "SiMe₃(NMe₂) → SiMe₃* + NMe₂*", "r²SCAN+rVV10": {"top_eV": 0.04}, "notes_on_the_results": {"doubts": ["At 250 °C its product mostly falls back."]}}]}, "SiO₂": {"cell": "1.45 nm², 101 atoms before the gas, 1×1 k-points and 540 eV", "whole_molecule": {"held_by": "1 hydrogen bond between its N and the face's H", "shortest_distances_Å": {"its N to the face's H": 1.61}, "its_most_stretched_bond": "Si–N, by 3%", "bader_charge_of_the_bound_molecule_e": 0.12, "binding_energy_eV": {"r²SCAN+rVV10": -1.08, "rev-vdW-DF2": -1.06, "optB88-vdW": -1.3, "HSE06-D3(BJ)": -1.18, "ωB97M-V": -1.06, "spread": "0.24 eV (22%)"}, "vibrations": "calculated", "desorption": {"log10_prefactor_per_second_at_250_C": 18.4, "log10_rate_constant_per_second": {"r²SCAN+rVV10": [6.5, 8.8, 10.3], "rev-vdW-DF2": [6.8, 9.0, 10.5], "optB88-vdW": [4.0, 6.7, 8.6], "HSE06-D3(BJ)": [5.4, 7.9, 9.6], "ωB97M-V": [6.9, 9.1, 10.6], "spread": [2.9, 2.4, 2.0]}}}, "fastest_reaction_by_r²SCAN+rVV10_at_250_C": {"equation": "O–H* + SiMe₃(NMe₂) → O–SiMe₃* + HNMe₂", "doubts": ["Some of these results are doubtful; see the notes after them."], "sort": "exchange of its NMe₂ with the face's O–H", "lengths_at_its_top_Å": {"O–H, parting": 2.16, "H–N, forming": 1.02, "Si–O, forming": 1.93}, "barrier_eV": {"r²SCAN+rVV10": 0.45, "rev-vdW-DF2": 0.48, "optB88-vdW": 0.43, "HSE06-D3(BJ)": 0.54, "ωB97M-V": 0.38, "spread": "0.16 eV (36%)"}, "top_eV": {"r²SCAN+rVV10": -0.64, "rev-vdW-DF2": -0.59, "optB88-vdW": -0.87, "HSE06-D3(BJ)": -0.64, "ωB97M-V": -0.68, "spread": "0.28 eV (44%)"}, "reaction_energy_with_the_by_product_in_the_gas_eV": {"r²SCAN+rVV10": -0.99, "rev-vdW-DF2": -0.92, "optB88-vdW": -1.02, "HSE06-D3(BJ)": -1.01, "ωB97M-V": -1.0, "spread": "0.10 eV (10%)"}, "desorption_barrier_of_the_by_product_eV": {"r²SCAN+rVV10": 0.51, "rev-vdW-DF2": 0.47, "optB88-vdW": 0.66, "HSE06-D3(BJ)": 0.54, "ωB97M-V": 0.54, "spread": "0.19 eV (37%)"}, "vibrations": "calculated", "log10_prefactor_per_second_at_250_C": 12.1, "notes_on_the_results": {"doubts": ["An approximate top stands in for its transition state, so its rate is rough.", "Its top is a saddle that a separate search of ours found, and wasn't converged again here."]}}, "log10_rate_of_the_fastest_reaction_per_site_per_second": {"r²SCAN+rVV10": [4.4, 3.3, 2.6], "rev-vdW-DF2": [3.8, 2.8, 2.2], "optB88-vdW": [5.2, 5.1, 4.4], "HSE06-D3(BJ)": [4.1, 3.3, 2.6], "ωB97M-V": [4.8, 3.7, 2.9], "spread": [1.4, 2.3, 2.2]}}}, "inhibitor_layers": {"TiN(100)": {"form": "a layer of SiC₅H₁₄N from SiMe₃(NMe₂), held by C–Ti and N–Ti bonds (SiMe₃(NMe₂) → SiC₅H₁₄N* + ½ H₂)", "doubts": ["Some of these results are doubtful; see the notes after them."], "molecules_in_the_cell": 4, "molecules_per_nm2": 2.2, "height_Å": 5.5, "bonds_to_the_face": {"C–Ti": {"for_each_molecule": 1.0, "mean_Å": 2.22}, "N–Ti": {"for_each_molecule": 1.0, "mean_Å": 2.41}}, "share_of_the_face_hidden_from_above": 0.92, "widest_opening_from_above_Å": 1.5, "widest_opening_with_one_missing_Å": 5.3, "energy_of_adding_the_first_eV": {"r²SCAN+rVV10": -0.99, "rev-vdW-DF2": -0.67, "optB88-vdW": -0.88, "spread": "0.32 eV (32%)"}, "notes_on_the_results": {"doubts": ["By r²SCAN+rVV10 this form wouldn't be taken up in 100 s at 100 Pa and then stay for a second, between 100 and 300 °C, so the layer may not form.", "The program warned of the cell with 1 molecule (density in vacuum).", "The program warned of the cell with 2 molecules (density in vacuum).", "The program warned of the cell with 3 molecules (density in vacuum).", "The program warned of the cell with 4 molecules (density in vacuum).", "The program warned of the cell with 5 molecules (density in vacuum).", "The program warned of the layer with a hole (density in vacuum)."]}}, "SiO₂": {"form": "a layer of SiC₃H₉ from SiMe₃(NMe₂), held by Si–O bonds, in place of some of the face's H (SiMe₃(NMe₂) + H* → SiC₃H₉* + C₂H₇N)", "molecules_in_the_cell": 4, "molecules_per_nm2": 2.8, "height_Å": 3.1, "bonds_to_the_face": {"Si–O": {"for_each_molecule": 1.0, "mean_Å": 1.67}}, "share_of_the_face_hidden_from_above": 0.79, "widest_opening_from_above_Å": 3.2, "widest_opening_with_one_missing_Å": 5.1, "face's_protons_left_in_the_cell": {"O–H": 2}, "energy_of_adding_the_first_eV": {"r²SCAN+rVV10": -1.06, "rev-vdW-DF2": -0.97, "optB88-vdW": -1.11, "HSE06-D3(BJ)": -1.12, "ωB97M-V": -1.06, "spread": "0.15 eV (14%)"}, "loss_by_heat": {"equation": "C₃H₉OSi* + H* → C₃H₁₀OSi", "doubts": ["Some of these results are doubtful; see the notes after them."], "top_eV": {"r²SCAN+rVV10": 1.49, "rev-vdW-DF2": 1.39, "optB88-vdW": 1.46, "HSE06-D3(BJ)": 1.59, "ωB97M-V": 1.52, "spread": "0.20 eV (13%)"}, "reaction_energy_with_the_by_product_in_the_gas_eV": {"r²SCAN+rVV10": 2.16, "rev-vdW-DF2": 1.95, "optB88-vdW": 2.21, "HSE06-D3(BJ)": 2.31, "ωB97M-V": 2.17, "spread": "0.36 eV (17%)"}, "vibrations": "calculated and estimated", "log10_rate_per_molecule_per_second": {"r²SCAN+rVV10": [-5.6, -1.4, 1.1], "rev-vdW-DF2": [-3.7, -0.4, 1.9], "optB88-vdW": [-6.0, -1.5, 1.2], "HSE06-D3(BJ)": [-7.2, -2.5, 0.2], "ωB97M-V": [-5.7, -1.7, 0.8], "spread": [3.5, 2.1, 1.7]}, "notes_on_the_results": {"doubts": ["Its top has no imaginary vibration among the atoms that were moved, so it's very flat, or needs more of the face to move.", "A path with a saddle 0.28 eV lower was passed over, for its poorer product or its other stages.", "The step C₃H₉OSi* + H* → C₃H₁₀OSi uses up a cell's 2 remaining acidic H, so by itself it can take at most 2 of its 4 molecules, and only thins the layer.", "The layer is crowded, in that its weakest molecule gains 0.4 eV less than a lone one in r²SCAN+rVV10. Any one molecule's loss can relieve that, so a fast loss may only thin the layer."]}}, "loss_by_H₂": {"equation": "C₃H₉Si* + H₂ → C₃H₁₀Si + H*", "doubts": ["Some of these results are doubtful; see the notes after them."], "top_eV": {"r²SCAN+rVV10": 2.46, "rev-vdW-DF2": 2.38, "optB88-vdW": 2.44, "HSE06-D3(BJ)": 2.45, "ωB97M-V": 2.59, "spread": "0.21 eV (9%)"}, "reaction_energy_with_the_by_product_in_the_gas_eV": {"rev-vdW-DF2": 1.13, "optB88-vdW": 1.4, "HSE06-D3(BJ)": 1.21, "ωB97M-V": 1.29}, "vibrations": "calculated", "log10_rate_per_molecule_per_second": {"rev-vdW-DF2": [-24.9, -19.4, -15.7], "optB88-vdW": [-25.6, -20.0, -16.1], "HSE06-D3(BJ)": [-25.7, -16.2], "ωB97M-V": [-27.4, -21.4, -17.4]}, "notes_on_the_results": {"doubts": ["The layer is crowded, in that its weakest molecule gains 0.4 eV less than a lone one in r²SCAN+rVV10. Any one molecule's loss can relieve that, so a fast loss may only thin the layer."]}}}}, "precursor_on_a_full_layer": {"TiN(100)": "It wasn't calculated, since this layer isn't shown to stay at any of these temperatures, by any of the methods.", "SiO₂": {"note": "These take the layer as given, though r²SCAN+rVV10 doesn't show it to stay at 350 °C.", "cell": "1.45 nm², with 149 atoms in the slab and its layer, 1×1 k-points and a cutoff of 540 eV", "not_searched": ["No attack on the inhibitor was searched, since none of the usual sorts suits it and this precursor.", "The clean face's reaction Mo(C₆H₆)₂ → Mo(C₆H₆)* + C₆H₆ wasn't searched here."], "whole_molecule": {"held_by": "no bond or hydrogen bond, going by distances", "shortest_distances_Å": {"its H to the face's O": 2.49}, "height_of_its_Mo_above_the_undisturbed_layer's_highest_heavy_atom_Å": 1.8, "bader_charge_of_the_bound_molecule_e": 0.01, "binding_energy_eV": {"r²SCAN+rVV10": -0.6, "rev-vdW-DF2": -0.52, "optB88-vdW": -0.81, "HSE06-D3(BJ)": -0.65, "ωB97M-V": -0.72, "spread": "0.29 eV (48%)"}, "vibrations": "estimated", "desorption": {"log10_prefactor_per_second_at_250_C": 16.4, "log10_rate_constant_per_second": {"r²SCAN+rVV10": [10.6, 11.7, 12.5], "rev-vdW-DF2": [11.6, 12.5, "at once"], "optB88-vdW": [8.1, 9.7, 10.8], "HSE06-D3(BJ)": [10.1, 11.3, 12.1], "ωB97M-V": [9.2, 10.6, 11.5], "spread": [3.5, 2.8, null]}}}, "fastest_reaction_by_r²SCAN+rVV10_at_250_C": {"equation": "O–H* + Mo(C₆H₆)₂ → O–Mo(C₆H₆)(C₆H₆·H)*", "doubts": ["Some of these results are doubtful; see the notes after them."], "sort": "addition of the face's O–H to its C₆H₆ ligand and its Mo", "lengths_at_its_top_Å": {"O–H, parting": 1.41, "H–C, forming": 1.46, "Mo–O, forming": 2.34}, "barrier_eV": {"r²SCAN+rVV10": 3.39, "rev-vdW-DF2": 3.47, "optB88-vdW": 3.38, "HSE06-D3(BJ)": 3.66, "ωB97M-V": 3.65, "spread": "0.28 eV (8%)"}, "top_eV": {"r²SCAN+rVV10": 2.79, "rev-vdW-DF2": 2.95, "optB88-vdW": 2.56, "HSE06-D3(BJ)": 3.01, "ωB97M-V": 2.93, "spread": "0.45 eV (16%)"}, "reaction_energy_eV": {"r²SCAN+rVV10": 1.62, "rev-vdW-DF2": 1.79, "optB88-vdW": 1.27, "HSE06-D3(BJ)": 1.89, "ωB97M-V": 1.73, "spread": "0.62 eV (38%)"}, "vibrations": "estimated", "log10_prefactor_per_second_at_250_C": 12.3, "notes_on_the_results": {"doubts": ["By r²SCAN+rVV10 at 250 °C its product mostly falls back, so its rate rests on the assumed further step, and would be higher if that is quicker."]}}, "log10_rate_of_the_fastest_reaction_per_site_per_second": {"r²SCAN+rVV10": [-34.3, -30.4, -27.7], "rev-vdW-DF2": [-36.3, -32.0, -29.0], "optB88-vdW": [-30.7, -27.0, -24.8], "HSE06-D3(BJ)": [-37.5, -33.0, -29.8], "ωB97M-V": [-35.7, -31.4, -28.5], "spread": [6.8, 6.0, 5.0]}}}, "precursor_on_a_layer_with_one_molecule_missing": {"TiN(100)": "It wasn't calculated, since this layer isn't shown to stay at any of these temperatures, by any of the methods.", "SiO₂": {"note": "These take the layer as given, though r²SCAN+rVV10 doesn't show it to stay at 350 °C.", "cell": "1.45 nm², with 137 atoms in the slab and its layer, 1×1 k-points and a cutoff of 540 eV", "not_searched": ["No attack on the inhibitor was searched, since none of the usual sorts suits it and this precursor.", "The clean face's reaction Mo(C₆H₆)₂ → Mo(C₆H₆)* + C₆H₆ wasn't searched here."], "whole_molecule": {"held_by": "no bond or hydrogen bond, going by distances", "shortest_distances_Å": {"its C to an inhibitor's H": 2.67}, "height_of_its_Mo_above_the_undisturbed_layer's_highest_heavy_atom_Å": 1.2, "bader_charge_of_the_bound_molecule_e": 0.01, "binding_energy_eV": {"r²SCAN+rVV10": -0.71, "rev-vdW-DF2": -0.64, "optB88-vdW": -0.94, "HSE06-D3(BJ)": -0.79, "ωB97M-V": -0.8, "spread": "0.30 eV (42%)"}, "vibrations": "estimated", "desorption": {"log10_prefactor_per_second_at_250_C": 16.4, "log10_rate_constant_per_second": {"r²SCAN+rVV10": [9.3, 10.7, 11.6], "rev-vdW-DF2": [10.1, 11.4, 12.2], "optB88-vdW": [6.6, 8.5, 9.8], "HSE06-D3(BJ)": [8.3, 9.9, 10.9], "ωB97M-V": [8.2, 9.8, 10.9], "spread": [3.5, 2.9, 2.4]}}}, "fastest_reaction_by_r²SCAN+rVV10_at_250_C": {"equation": "O–H* + Mo(C₆H₆)₂ → O–Mo(C₆H₆)(C₆H₆·H)*", "doubts": ["Some of these results are doubtful; see the notes after them."], "sort": "addition of the face's O–H to its C₆H₆ ligand and its Mo", "lengths_at_its_top_Å": {"O–H, parting": 1.27, "H–C, forming": 1.44, "Mo–O, forming": 2.22}, "barrier_eV": {"r²SCAN+rVV10": 2.19, "rev-vdW-DF2": 2.21, "optB88-vdW": 2.1, "HSE06-D3(BJ)": 2.38, "ωB97M-V": 2.6, "spread": "0.50 eV (23%)"}, "top_eV": {"r²SCAN+rVV10": 1.48, "rev-vdW-DF2": 1.58, "optB88-vdW": 1.17, "HSE06-D3(BJ)": 1.59, "ωB97M-V": 1.8, "spread": "0.63 eV (43%)"}, "reaction_energy_eV": {"r²SCAN+rVV10": 0.01, "rev-vdW-DF2": 0.16, "optB88-vdW": -0.26, "HSE06-D3(BJ)": 0.2, "ωB97M-V": -0.03, "spread": "0.46 eV"}, "vibrations": "estimated", "log10_prefactor_per_second_at_250_C": 12.5, "notes_on_the_results": {"doubts": ["By r²SCAN+rVV10 at 250 °C its product mostly falls back, so its rate rests on the assumed further step, and would be higher if that is quicker."]}}, "log10_rate_of_the_fastest_reaction_per_site_per_second": {"r²SCAN+rVV10": [-17.4, -16.0, -15.8], "rev-vdW-DF2": [-18.7, -17.5, -17.0], "optB88-vdW": [-13.8, -13.4, -13.6], "HSE06-D3(BJ)": [-19.0, -17.9, -17.3], "ωB97M-V": [-21.3, -17.2, -15.5], "spread": [7.5, 4.5, 3.7]}}}, "comparison": {"about": "These are calculated steps on ideal slabs, and no forecast of whether or where a film grows, even where the methods agree. A rule that we built on such steps called 22 of 50 published cases of selective deposition rightly (44%), where always saying “no selectivity” gets 25. What follows comes from the same states as the rates above. The precursor's uptake is how often an empty site gains it for at least a second. Where the bound molecule stays that long, every collision is assumed to count, less any that a calculated saddle before that state turns back. Otherwise it's the collisions times the chance of its likeliest reaction that leaves its central atom there. It has a range where a product can fall back or carry that atom off, or where the whole molecule, if it ignored its neighbours, would fill most sites but leaves within a second, as the further step that uses that state up takes a second or no time. Where r²SCAN+rVV10 has a by-product leave within that second, its calculated exit is the further step, and gives no range. By our own criterion the inhibitor stays where a lone molecule takes the layer's form within 100 s at 100 Pa, and then can't return to the gas within a second. A form that loses an H to a metal, or an acidic one to a bare metallic nitride's N or a metal's adsorbed O (whose hop to the metal is assumed), stays instead unless it's over 0.2 eV uphill in free energy, with that H adsorbed or gone as H₂ at 0.1 Pa, and always where we lack the H's energy. The layer is then taken to be complete, unless heat removes one of its molecules, or takes one over the top of a scission on a metal (other than a β hydrogen's), within a second, which may only thin it, and the precursor then has no rate. Nor has it where a form that wouldn't last crosses such a top, or loses one of two fragments other than H, sooner than it returns to the gas. Otherwise, where no form stays the surface is taken to be clean, though a few molecules may still break there, and where only another form does, whose layer wasn't calculated, the precursor has no rate. A layer is full by our own cut-off on what a further molecule gains, and a missing molecule's site is as it was before the inhibitor came. Further bonds, cross-links and reactions of a molecule's leftover ligands are left out, and only a few sorts of loss were searched. A form that has given off a by-product is assumed not to return, though on a hydroxylated oxide it might, by taking a neighbouring OH's proton.", "the_inhibitor's_fate": {"TiN(100)": {"r²SCAN+rVV10": ["reacts too slowly to stay", "reacts too slowly to stay", "reacts too slowly to stay"], "rev-vdW-DF2": ["reacts too slowly to stay", "reacts too slowly to stay", "reacts too slowly to stay"], "optB88-vdW": ["reacts too slowly to stay", "reacts too slowly to stay", "reacts too slowly to stay"]}, "SiO₂": {"r²SCAN+rVV10": ["stays", "stays", "is thinned by heat"], "rev-vdW-DF2": ["stays", "stays", "is thinned by heat"], "optB88-vdW": ["stays", "stays", "is thinned by heat"], "HSE06-D3(BJ)": ["stays", "stays", "is thinned by heat"], "ωB97M-V": ["stays", "stays", "is thinned by heat"]}}, "log10_of_the_precursor's_uptake_on_TiN(100)_over_that_on_SiO₂": {"without the inhibitor": {"r²SCAN+rVV10": ["-2.8 to 0.1", "-2.2 to 2.8", "-1.7 to 4.7"], "rev-vdW-DF2": ["-4.5 to -1.1", "-3.5 to 1.8", "-2.9 to 3.8"], "optB88-vdW": ["-7.0 to -3.7", "-6.0 to -0.2", "-5.0 to 2.1"], "spread": [4.2, 3.8, 3.3]}}, "at_250_C": {"the inhibitor": "By r²SCAN+rVV10, on TiN(100) the inhibitor reacts too slowly to stay, and on SiO₂ it stays. On TiN(100) the inhibitor would react in about 10^4.5 s, so a longer dose or a slightly lower barrier would leave some of it. On SiO₂ the inhibitor's own barrier is rough, as its top is no saddle. On SiO₂ heat removes a better-held molecule of the layer in very roughly 10^1 s (C₃H₉OSi* + H* → C₃H₁₀OSi, +2.2 eV), but that uses up the acidic H, and so only thins it. What that leaves can differ from the calculated gap. On SiO₂ one more molecule would still lower the free energy, by about 0.5 eV. On SiO₂ our full layer is denser than most measured trimethylsilyl layers on silica, so a real one may block far less.", "without the inhibitor": "By r²SCAN+rVV10, on TiN(100) the precursor is taken up by reacting (Mo(C₆H₆)₂ → C₁₂H₁₁Mo* + H*, by C–H scission, on the face's metal atoms), at about 10^-2 s⁻¹. On SiO₂ the precursor is taken up by reacting (O–H* + Mo(C₆H₆)₂ → O–Mo(C₆H₆)(C₆H₆·H)*), at about 10^-5 s⁻¹, or at about 10^0 s⁻¹ if that product, which can fall back, is used up at once. On SiO₂ that reaction may have an easier way than the one that is given, so the rate may be too low. Its calculated uptake is left undecided between the two by all 3 methods."}}}